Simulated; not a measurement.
{"formula": "B6As", "space_group": "R-3m", "property": "point defect", "of": {"defect": "P on As's site"}, "method": {"name": "r²SCAN supercell at one k-point, searched from several starting structures in PBEsol, corrected for its size, and set against HSE06's band edges", "program": "VASP 6.6.1, with our DFT code for the band edges and the permittivity, and pydefect 0.10.1 for the correction", "known_error": "This sort of defect wasn't checked systematically, but donors' levels deeper than 0.1 eV were 0.4 eV from measured ones on average, and anion vacancies' 0.6 eV; formation energies were 0.5 eV off for Schottky and Frenkel pairs, nearly all in halides, and a like calculation of neutral oxygen vacancies was 0.8 eV off."}, "notes": ["Charges from +2 to −2 were calculated, in a supercell of 112 atoms whose images lie 10.6 Å apart. There, at one mean-value k-point, away from Γ, VASP relaxed 13 defect structures with PBEsol, and then, with r²SCAN, the best at each charge that the defect held. A relaxation stops, often at its first step in the second functional, once it is predicted to gain under 4 meV more in the first or 8 meV in the second, and that gain is counted. One that runs out of steps may have up to 50 meV left. The size correction (after Kumagai and Oba) uses a static permittivity of 7.5 to 8.2 by axis.", "An electron that might trap itself beside it wasn't sought. Only the nearest neighbours are listed, so longer bonds may be left out. HSE06 often makes so wide a gap too narrow, by a few tenths of an eV or, in the widest, by over 2 eV, so levels may lie further from one edge or both than is given, and one just inside the true gap may be missed. The edges' error also passes into the formation energies of charged states, and of those with a shallow or localised carrier.", "The remaining notes are on the crystal's structure and ground state.", "The gap in r²SCAN is typically 20 to 30% too narrow, by our tests."], "values": {"host_band_gap_eV": 3.4, "stable_charges": [0], "transition_levels": [], "formation_energy_with_fermi_level_at_valence_band_top_eV": {"0": 0.06}, "formation_energy_with_fermi_level_in_mid_gap_eV": 0.06, "growth_for_these_energies": {"favours_the_defect": "most", "chemical_potentials_from_elements_at_0_K_eV": {"P": -0.81, "As": 0.0}, "in_equilibrium_with": ["solid B₆P from the Materials Project"]}}, "structure": {"cell": {"a": 6.132, "c": 11.896}, "sites": [["B", "18h", 0.1033, 0.8967, 0.3816], ["B", "18h", 0.1503, 0.8497, 0.5279], ["As", "6c", 0, 0, 0.1004]], "relaxed_in": "r²SCAN", "starting_structure": "a calculated one from the Materials Project"}, "ground_state": {"method": "r²SCAN", "program": "our DFT code", "energy_above_hull_meV_per_atom": 0, "magnetic_order": "none"}, "notes_on_the_results": {"notes": ["Aligned by the mean electrostatic potential, HSE06's valence-band top lies 0.34 eV below r²SCAN's, and its conduction-band bottom 0.18 eV above r²SCAN's, whose gap is 2.88 eV with the supercell's settings. Unless it is said below, a deep level stays put while those edges move, so its depth changes by that edge's shift.", "The defect is neutral at every Fermi level, with no level in the gap.", "At a charge of 0, it has 3 B at 1.94 Å and 1 As at 2.33 Å, where As had 3 B at 2.00 Å and 1 As at 2.39 Å."]}, "run_times": {"this_property": ["Our DFT code, r²SCAN single point (14 atoms, 80 k-points): 4 s on 4 vCPUs (AMD EPYC 9R14).", "Our DFT code, HSE06 single point with band energies (14 atoms, 80 k-points, bands at 5 k-points): 41 s on 16 vCPUs (AMD EPYC).", "Our DFT code, r²SCAN single point with band energies (14 atoms, 175 k-points, bands at 4 k-points): 8 s on 4 vCPUs (AMD EPYC).", "Our DFT code, r²SCAN DFPT Γ-point phonons, permittivity and Born charges with their ground state (14 atoms, 5×5×5 k-mesh, further k-points of its own for the field's response): 18 s on 16 vCPUs (AMD EPYC).", "pydefect, finite-size charge corrections, 12 runs: 2 to 3 s each on 4 vCPUs (AMD EPYC), summing to 26 s.", "Its runs, timed or not, include those on the perfect crystal, and any on an element, but not those behind its hull of competing phases."]}}